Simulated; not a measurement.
{"material": "amorphous La₅₄Y₂₄Al₂₂ oxide", "nominal_atomic_percent": {"Al": 8.8, "La": 21.6, "O": 60.0, "Y": 9.6}, "how_its_cells_were_made": "The learned potential PET-MAD-S 1.6 cooled 6 melts of about 100 atoms (starting temperature 3800 to 4400 K) at 84 to 97 K/ps, with its pressure corrected to DFT's, to 45% of their starting temperature, and then to 300 K in a few ps. VASP, in r²SCAN+rVV10 without spin, then relaxed each glass's atoms and volume at 0 K. Springs kept the hot anions from pairing. So fast a quench leaves more disorder than a real glass has, and the composition may really crystallise or unmix.", "cell": "Number 2 of 6. One cell's values scatter about the glass's.", "atoms_in_the_cell": {"Al": 9, "La": 22, "O": 60, "Y": 9}, "structure": {"method": "A learned potential's quench, last relaxed in r²SCAN+rVV10 by our DFT code.", "cubic_cell_side_angstrom": 11.538, "positions_angstrom": {"Al": [[7.09, 1.63, 8.16], [4.29, 6.95, 7.31], [8.9, 5.33, 1.04], [7.99, 3.43, 10.32], [6.36, 6.27, 2.34], [4.4, 1.95, 4.06], [7.13, 0.82, 10.95], [10.9, 3.37, 2.2], [10.94, 8.72, 1.67]], "La": [[1.36, 10.58, 0.1], [9.52, 10.4, 9.92], [4.75, 11.51, 1.6], [2.16, 2.71, 1.55], [7.43, 8.83, 1.08], [6.42, 10.02, 8.16], [7.53, 6.85, 9.36], [1.31, 0.06, 3.76], [4.18, 8.3, 10.31], [11.38, 2.13, 9.94], [0.99, 3.44, 5.55], [4.04, 10.2, 5.9], [3.93, 1.29, 9.25], [9.9, 5.9, 4.08], [4.0, 5.1, 4.06], [9.46, 0.43, 1.8], [0.98, 10.71, 7.77], [2.34, 4.61, 9.09], [1.31, 6.04, 1.48], [9.58, 4.49, 7.39], [5.24, 3.67, 0.55], [7.58, 3.19, 4.01]], "O": [[11.13, 6.2, 6.08], [9.87, 6.44, 8.88], [3.33, 4.68, 1.69], [8.94, 7.9, 5.43], [5.62, 7.01, 3.77], [5.81, 7.76, 7.77], [3.19, 3.03, 10.84], [0.43, 3.49, 7.97], [10.83, 0.24, 11.32], [1.46, 6.12, 10.63], [3.85, 3.23, 7.94], [4.87, 0.29, 4.3], [0.38, 4.49, 3.13], [8.51, 8.85, 8.35], [5.39, 0.96, 11.11], [7.83, 2.26, 0.07], [11.04, 7.75, 3.16], [2.27, 5.31, 5.59], [0.81, 8.33, 0.69], [9.02, 11.15, 5.34], [7.37, 5.42, 7.7], [1.71, 0.43, 9.66], [0.09, 3.26, 0.58], [0.62, 0.73, 5.92], [9.42, 3.24, 9.38], [10.16, 3.25, 5.38], [8.61, 9.89, 2.85], [3.58, 9.53, 0.66], [11.23, 1.75, 2.85], [2.66, 2.29, 4.12], [11.3, 10.33, 2.41], [4.99, 5.76, 6.21], [6.14, 9.5, 5.73], [3.83, 6.36, 8.88], [0.17, 9.15, 6.0], [9.79, 8.79, 0.28], [11.43, 9.06, 9.08], [2.6, 6.94, 3.29], [6.6, 3.0, 9.23], [8.07, 6.58, 2.03], [2.82, 9.72, 4.05], [5.32, 3.13, 4.98], [7.9, 5.27, 5.01], [3.17, 8.03, 6.48], [7.8, 4.98, 11.18], [5.43, 7.13, 1.08], [3.96, 10.11, 8.68], [6.18, 4.56, 2.47], [6.39, 8.82, 10.34], [2.39, 0.38, 1.63], [5.67, 0.77, 7.6], [4.64, 2.22, 2.28], [9.25, 4.02, 2.24], [7.58, 1.11, 3.08], [7.83, 11.02, 0.26], [7.72, 0.43, 9.3], [10.58, 0.34, 8.3], [10.45, 6.02, 0.66], [5.84, 9.76, 2.59], [7.94, 2.37, 6.82]], "Y": [[10.27, 7.94, 7.28], [10.07, 9.45, 4.43], [11.17, 7.22, 10.51], [1.52, 7.37, 5.18], [7.06, 10.85, 4.18], [5.72, 3.91, 7.09], [9.94, 1.21, 6.35], [6.84, 7.1, 5.73], [4.08, 8.39, 2.59]]}}, "density": {"method": "The volume that VASP's r²SCAN+rVV10 gave after the learned potential's quench.", "known_error": "It was 4% from the measured density (root mean square) in 45 oxide glasses and dense films.", "g_per_cm3": 5.47}, "thermal_conductivity": {"method": "Calculated by the harmonic theory of Allen and Feldman, in r²SCAN+rVV10 without spin, by our plane-wave PAW DFT code. That relaxed the cell's atoms again at its volume, to 0.003 eV/Å, and found its force constants by perturbation theory, at 500 eV and Γ. They were interpolated to 4×4×4 wavevectors, with the long-ranged forces of the Born charges. A mode's diffusivity sums its couplings to the others by the heat flux, and we gave that sum's delta function a Gaussian's standard deviation of 0.93 meV, which is four spacings of the lower half of the modes. The modes have Bose–Einstein statistics, and the structure is frozen at every temperature. Anharmonicity, the long free paths of sound waves, any electrons' heat and a film's interfaces are left out.", "known_error": "It usually reads low, and it failed its check on films. For about 55 bulk oxide glasses at room temperature, it gave a median 0.8 of the measured value, and 0.65 to 1.1 for eight in ten. About a quarter of those were measured as diffusivities, which we multiplied by our own heat capacities. For 19 oxide and nitride films the median was 0.8 too, but that range was 0.5 to 1.6, and it predicted the changes between one laboratory's films no better than assuming none. In–Zn and In–Ga–Zn oxides read 0.45 to 0.75, and no oxide of Hf or Zr could be checked. Other temperatures are nearly unchecked, and the cold values can be much lower still, as Si₃N₄'s was at 100 K.", "at_300_k_w_per_m_k": 0.736, "along_x_y_and_z_at_300_k_w_per_m_k": [0.705, 0.786, 0.717], "by_temperature_w_per_m_k": {"100 K": 0.411, "150 K": 0.548, "200 K": 0.638, "250 K": 0.697, "300 K": 0.736, "400 K": 0.783, "500 K": 0.808, "600 K": 0.823}}, "dielectric_response": {"method": "Perturbation theory in r²SCAN+rVV10 by our DFT code, on a shifted 2×2×2 mesh, with the ions' part from the harmonic modes at Γ. One soft mode can dominate that part in a cell.", "known_error": "These weren't themselves checked against measurements. In 356 oxide cells both constants were a median 2% above those of a method in VASP, whose static constant erred by about 25% against measured oxides. That one was 1.6 to 1.8 times too high for five of nine films with much La or Zr, and only 0.4 to 0.6 of the four highest measured constants, those of Nb₂O₅, SrTa₂O₆, LaLuO₃ and a bismuth borate.", "electronic_dielectric_constant": 3.91, "static_dielectric_constant": 21.2, "mean_born_charges_e": {"Al": 2.65, "La": 4.0, "O": -2.42, "Y": 3.71}}, "run_times": ["r²SCAN+rVV10 relaxation, perturbation theory with a field and Allen–Feldman sums in our DFT code (100 atoms): 766 s on 16 vCPUs (AMD EPYC)."]}